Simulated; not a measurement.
{"material": "monolayer GeSe on Os(0001)", "family": "contacts to monolayer semiconductors", "design": {"channel": "GeSe", "contact": "Os", "face": null}, "system": "monolayer GeSe on Os(0001)", "channel": "GeSe", "contact": "Os", "contact_structure": "hcp", "contact_face": "(0001)", "method": "One unstrained sheet on a slab of the contact, relaxed in r²SCAN+rVV10 by our DFT code, with 0.1 eV of Gaussian smearing, from a structure that the learned potential PET-MAD had chosen and relaxed. The Fermi level and the electrostatic potential are from r²SCAN+rVV10 single points in our DFT code. The work of separation is from r²SCAN+rVV10 single points on the whole and its two parts, in our DFT code. The free sheet's HSE06 band edges, from our DFT code, with corrections for spin–orbit coupling and the k-mesh from r²SCAN+rVV10 in VASP 6.6.1 (our patched build), are placed by the electrostatic potential at the sheet's innermost atoms. The values are the cells' weighted mean.", "check_against_measurements": {"summary": "Against published spectra of 18 monolayers on clean conductors (such as those of Bruix et al.), hole barriers were 0.20 eV off (root mean square, and 0.64 at worst), and the change from one channel to another 0.13 eV off, while three monolayer transistors' electron barriers (Xing et al. and Liu et al.) were 0.16 to 0.63 eV under the calculated ones. The change from one contact to another is much less sure: in those spectra it was 0.23 eV off, no better than predicting no change (0.20), and in devices, mostly of thicker flakes that were calculated as one sheet, it was 0.34 eV off against 0.42, a gain that rests on one laboratory's series, with only 5 of 14 large calculated changes measured at half their size or more. One more measured contact gave no result, as its relaxation didn't settle. A later comparison, with one spectrum each of MoSSe, WSSe, PtTe₂, phosphorene, arsenene and PbI₂ (such as that of Sakano et al.), was worse: their hole barriers were 0.38 eV off (0.73 for phosphorene), and a change of channel 0.41 eV, against 0.73 for predicting none. Beyond those, only the dichalcogenides of Mo and W, PtSe₂, InSe and GaSe were compared. The other properties, the metallic compounds and most of the other contacts weren't.", "properties": {"electron barrier": {"bar": "missed, with an error of 0.23 eV in a change of contact in spectra, against 0.20 for predicting no change, though it met the bar in devices and, over all the spectra, for a change of channel", "least_change_taken_as_resolved": "0.45 eV"}, "hole barrier": {"bar": "missed, with an error of 0.23 eV in a change of contact in spectra, against 0.20 for predicting no change, though it met the bar in devices and, over all the spectra, for a change of channel", "least_change_taken_as_resolved": "0.45 eV"}}, "failed": {"a barrier's change between two contacts, against spectra": "an error in a change of 0.23 eV, against a bar of 0.40 and 0.20 for predicting no change, though it beat that against devices"}}, "limits": "This is an ideal, clean and static contact to an undoped sheet, unlike a metal that is evaporated straight onto one. The free sheet's edges are moved rigidly, which leaves out the contact's screening of the gap and the mixing of their states. Barriers read from transistors can be far lower. Only pure Fe, Co and Ni have spin, and no charge density wave is looked for, though a contact's free top layer can relax into one. The sheet can shift one thin slab's work function by up to about 0.3 eV.", "caution": "Some of these results are doubtful; see the notes after them.", "definitions": "The electron barrier is the sheet's conduction edge less the Fermi level, and the hole barrier the Fermi level less its valence edge. The spacing is between the two facing planes of atoms. Each element of the sheet's lower face counts as a plane of its own, and the spacing is to the mean height of whichever lies lower. The work of separation parts the two without letting either relax.", "free_sheet": {"structure": "puckered", "lattice_A": [3.768, 4.628], "ionisation_energy_eV": 5.114, "electron_affinity_eV": 3.244}, "values": {"electron_barrier_eV": 0.84, "hole_barrier_eV": 1.03, "work_function_of_slab_underside_eV": 5.447, "vacuum_level_change_on_adding_sheet_eV": -1.251, "rigid_work_of_separation_J_per_m2": 2.153, "spacing_between_outer_planes_A": 2.25}, "cells": [{"contact_thickness": "5 planes", "contact_strains": [0.0348, -0.0217], "area_A2": 52.32, "weight": 0.5, "values": {"electron_barrier_eV": 0.867, "hole_barrier_eV": 1.003, "work_function_of_slab_underside_eV": 5.436, "vacuum_level_change_on_adding_sheet_eV": -1.209, "rigid_work_of_separation_J_per_m2": 2.146, "spacing_between_outer_planes_A": 2.252}, "largest_force_eV_per_A": 0.022, "structure_from_learned_potential": {"cell_A": [[0.0, 4.628, 0.0], [-11.305, 0.0, 0.0], [0.0, 0.0, 27.796]], "symbols": ["Ge", "Ge", "Se", "Se", "Ge", "Ge", "Se", "Se", "Ge", "Ge", "Se", "Se", "Os", "Os", "Os", "Os", "Os", "Os", "Os", "Os", "Os", "Os", "Os", "Os", "Os", "Os", "Os", "Os", "Os", "Os", "Os", "Os", "Os", "Os", "Os", "Os", "Os", "Os", "Os", "Os", "Os", "Os", "Os", "Os", "Os", "Os", "Os", "Os", "Os", "Os", "Os", "Os"], "positions_A": [[-8.128, -0.45, 17.958], [-6.171, 1.876, 20.542], [-8.032, 0.162, 20.477], [-6.282, 2.636, 18.123], [-4.238, 0.454, 17.418], [-2.306, 1.873, 20.531], [-4.239, 0.303, 19.927], [-2.202, 2.642, 18.114], [-0.341, -0.46, 17.954], [1.414, 1.829, 20.796], [-0.441, 0.161, 20.469], [1.418, 2.45, 18.257], [-1.434, 2.337, 15.545], [-0.018, 0.048, 15.546], [-4.238, 2.356, 15.531], [-2.786, 0.013, 15.515], [-7.043, 2.337, 15.546], [-5.69, 0.014, 15.515], [-9.891, 2.333, 15.556], [-8.458, 0.048, 15.547], [-1.413, 0.771, 13.437], [0.0, 3.085, 13.437], [-4.239, 0.771, 13.437], [-2.826, 3.085, 13.437], [-7.066, 0.771, 13.437], [-5.652, 3.085, 13.437], [-9.892, 0.771, 13.437], [-8.479, 3.085, 13.437], [-1.413, 2.314, 11.262], [0.0, 0.0, 11.262], [-4.239, 2.314, 11.262], [-2.826, 0.0, 11.262], [-7.066, 2.314, 11.262], [-5.652, 0.0, 11.262], [-9.892, 2.314, 11.262], [-8.479, 0.0, 11.262], [-1.413, 0.771, 9.083], [0.0, 3.085, 9.083], [-4.239, 0.771, 9.083], [-2.826, 3.085, 9.083], [-7.066, 0.771, 9.083], [-5.652, 3.085, 9.083], [-9.892, 0.771, 9.083], [-8.479, 3.085, 9.083], [-1.413, 2.314, 7.0], [0.0, 0.0, 7.0], [-4.239, 2.314, 7.0], [-2.826, 0.0, 7.0], [-7.066, 2.314, 7.0], [-5.652, 0.0, 7.0], [-9.892, 2.314, 7.0], [-8.479, 0.0, 7.0]]}, "structure_after_dft": {"cell_A": [[0.0, 4.628, 0.0], [-11.305, 0.0, 0.0], [0.0, 0.0, 27.796]], "symbols": ["Ge", "Ge", "Se", "Se", "Ge", "Ge", "Se", "Se", "Ge", "Ge", "Se", "Se", "Os", "Os", "Os", "Os", "Os", "Os", "Os", "Os", "Os", "Os", "Os", "Os", "Os", "Os", "Os", "Os", "Os", "Os", "Os", "Os", "Os", "Os", "Os", "Os", "Os", "Os", "Os", "Os", "Os", "Os", "Os", "Os", "Os", "Os", "Os", "Os", "Os", "Os", "Os", "Os"], "positions_A": [[-8.108, -0.622, 17.892], [-6.204, 1.664, 20.49], [-8.057, -0.03, 20.5], [-6.287, 2.407, 18.045], [-4.24, -0.071, 17.456], [-2.275, 1.664, 20.489], [-4.239, 0.083, 19.961], [-2.191, 2.408, 18.044], [-0.37, -0.621, 17.892], [1.413, 1.651, 20.754], [-0.422, -0.03, 20.5], [1.413, 2.306, 18.168], [-1.437, 2.329, 15.507], [-0.012, 0.025, 15.507], [-4.24, 2.36, 15.473], [-2.82, 0.032, 15.469], [-7.042, 2.329, 15.507], [-5.659, 0.032, 15.468], [-9.892, 2.312, 15.519], [-8.467, 0.025, 15.507], [-1.413, 0.771, 13.422], [0.0, 3.085, 13.422], [-4.239, 0.771, 13.422], [-2.826, 3.085, 13.422], [-7.066, 0.771, 13.422], [-5.652, 3.085, 13.422], [-9.892, 0.771, 13.422], [-8.479, 3.085, 13.422], [-1.413, 2.314, 11.259], [0.0, 0.0, 11.259], [-4.239, 2.314, 11.259], [-2.826, 0.0, 11.259], [-7.066, 2.314, 11.259], [-5.652, 0.0, 11.259], [-9.892, 2.314, 11.259], [-8.479, 0.0, 11.259], [-1.413, 0.771, 9.091], [0.0, 3.085, 9.091], [-4.239, 0.771, 9.091], [-2.826, 3.085, 9.091], [-7.066, 0.771, 9.091], [-5.652, 3.085, 9.091], [-9.892, 0.771, 9.091], [-8.479, 3.085, 9.091], [-1.413, 2.314, 7.031], [0.0, 0.0, 7.031], [-4.239, 2.314, 7.031], [-2.826, 0.0, 7.031], [-7.066, 2.314, 7.031], [-5.652, 0.0, 7.031], [-9.892, 2.314, 7.031], [-8.479, 0.0, 7.031]]}}, {"contact_thickness": "6 planes", "contact_strains": [0.0348, -0.0217], "area_A2": 52.32, "weight": 0.5, "values": {"electron_barrier_eV": 0.814, "hole_barrier_eV": 1.057, "work_function_of_slab_underside_eV": 5.459, "vacuum_level_change_on_adding_sheet_eV": -1.294, "rigid_work_of_separation_J_per_m2": 2.16, "spacing_between_outer_planes_A": 2.248}, "largest_force_eV_per_A": 0.02, "structure_from_learned_potential": {"cell_A": [[0.0, 4.628, 0.0], [-11.305, 0.0, 0.0], [0.0, 0.0, 29.956]], "symbols": ["Ge", "Ge", "Se", "Se", "Ge", "Ge", "Se", "Se", "Ge", "Ge", "Se", "Se", "Os", "Os", "Os", "Os", "Os", "Os", "Os", "Os", "Os", "Os", "Os", "Os", "Os", "Os", "Os", "Os", "Os", "Os", "Os", "Os", "Os", "Os", "Os", "Os", "Os", "Os", "Os", "Os", "Os", "Os", "Os", "Os", "Os", "Os", "Os", "Os", "Os", "Os", "Os", "Os", "Os", "Os", "Os", "Os", "Os", "Os", "Os", "Os"], "positions_A": [[-8.128, -0.449, 20.119], [-6.171, 1.877, 22.702], [-8.032, 0.162, 22.638], [-6.282, 2.638, 20.284], [-4.238, 0.454, 19.579], [-2.306, 1.873, 22.693], [-4.239, 0.304, 22.087], [-2.202, 2.642, 20.276], [-0.341, -0.458, 20.114], [1.414, 1.83, 22.956], [-0.441, 0.161, 22.63], [1.418, 2.452, 20.417], [-1.434, 2.337, 17.706], [-0.018, 0.048, 17.707], [-4.238, 2.356, 17.691], [-2.786, 0.014, 17.676], [-7.043, 2.337, 17.707], [-5.69, 0.014, 17.676], [-9.891, 2.333, 17.718], [-8.458, 0.048, 17.707], [-1.413, 0.771, 15.599], [0.0, 3.085, 15.599], [-4.239, 0.771, 15.599], [-2.826, 3.085, 15.599], [-7.066, 0.771, 15.599], [-5.652, 3.085, 15.599], [-9.892, 0.771, 15.599], [-8.479, 3.085, 15.599], [-1.413, 2.314, 13.419], [0.0, 0.0, 13.419], [-4.239, 2.314, 13.419], [-2.826, 0.0, 13.419], [-7.066, 2.314, 13.419], [-5.652, 0.0, 13.419], [-9.892, 2.314, 13.419], [-8.479, 0.0, 13.419], [-1.413, 0.771, 11.264], [0.0, 3.085, 11.264], [-4.239, 0.771, 11.264], [-2.826, 3.085, 11.264], [-7.066, 0.771, 11.264], [-5.652, 3.085, 11.264], [-9.892, 0.771, 11.264], [-8.479, 3.085, 11.264], [-1.413, 2.314, 9.081], [0.0, 0.0, 9.081], [-4.239, 2.314, 9.081], [-2.826, 0.0, 9.081], [-7.066, 2.314, 9.081], [-5.652, 0.0, 9.081], [-9.892, 2.314, 9.081], [-8.479, 0.0, 9.081], [-1.413, 0.771, 7.0], [0.0, 3.085, 7.0], [-4.239, 0.771, 7.0], [-2.826, 3.085, 7.0], [-7.066, 0.771, 7.0], [-5.652, 3.085, 7.0], [-9.892, 0.771, 7.0], [-8.479, 3.085, 7.0]]}, "structure_after_dft": {"cell_A": [[0.0, 4.628, 0.0], [-11.305, 0.0, 0.0], [0.0, 0.0, 29.956]], "symbols": ["Ge", "Ge", "Se", "Se", "Ge", "Ge", "Se", "Se", "Ge", "Ge", "Se", "Se", "Os", "Os", "Os", "Os", "Os", "Os", "Os", "Os", "Os", "Os", "Os", "Os", "Os", "Os", "Os", "Os", "Os", "Os", "Os", "Os", "Os", "Os", "Os", "Os", "Os", "Os", "Os", "Os", "Os", "Os", "Os", "Os", "Os", "Os", "Os", "Os", "Os", "Os", "Os", "Os", "Os", "Os", "Os", "Os", "Os", "Os", "Os", "Os"], "positions_A": [[-8.11, -0.648, 20.042], [-6.213, 1.637, 22.635], [-8.06, -0.058, 22.661], [-6.289, 2.386, 20.196], [-4.24, -0.085, 19.605], [-2.266, 1.638, 22.634], [-4.239, 0.059, 22.098], [-2.19, 2.387, 20.195], [-0.368, -0.647, 20.042], [1.413, 1.624, 22.915], [-0.419, -0.057, 22.66], [1.413, 2.281, 20.317], [-1.439, 2.32, 17.656], [-0.01, 0.012, 17.659], [-4.24, 2.353, 17.635], [-2.816, 0.025, 17.626], [-7.04, 2.32, 17.656], [-5.663, 0.025, 17.626], [-9.892, 2.302, 17.67], [-8.468, 0.012, 17.659], [-1.413, 0.771, 15.576], [0.0, 3.085, 15.576], [-4.239, 0.771, 15.576], [-2.826, 3.085, 15.576], [-7.066, 0.771, 15.576], [-5.652, 3.085, 15.576], [-9.892, 0.771, 15.576], [-8.479, 3.085, 15.576], [-1.413, 2.314, 13.44], [0.0, 0.0, 13.44], [-4.239, 2.314, 13.44], [-2.826, 0.0, 13.44], [-7.066, 2.314, 13.44], [-5.652, 0.0, 13.44], [-9.892, 2.314, 13.44], [-8.479, 0.0, 13.44], [-1.413, 0.771, 11.252], [0.0, 3.085, 11.252], [-4.239, 0.771, 11.252], [-2.826, 3.085, 11.252], [-7.066, 0.771, 11.252], [-5.652, 3.085, 11.252], [-9.892, 0.771, 11.252], [-8.479, 3.085, 11.252], [-1.413, 2.314, 9.112], [0.0, 0.0, 9.112], [-4.239, 2.314, 9.112], [-2.826, 0.0, 9.112], [-7.066, 2.314, 9.112], [-5.652, 0.0, 9.112], [-9.892, 2.314, 9.112], [-8.479, 0.0, 9.112], [-1.413, 0.771, 7.05], [0.0, 3.085, 7.05], [-4.239, 0.771, 7.05], [-2.826, 3.085, 7.05], [-7.066, 0.771, 7.05], [-5.652, 3.085, 7.05], [-9.892, 0.771, 7.05], [-8.479, 3.085, 7.05]]}}], "notes_on_the_results": {"notes": ["in the first cell, the atoms of the sheet's two lowest planes lie from 1.96 to 2.67 Å over the contact's top plane, and the barriers are means over places that differ by up to 0.11 eV", "in the second cell, the atoms of the sheet's two lowest planes lie from 1.96 to 2.67 Å over the contact's top plane, and the barriers are means over places that differ by up to 0.12 eV", "a bond in the sheet has changed by over 10%, so the barriers only say where the free sheet's edges would lie"]}, "run_times": ["starting structure from the learned potential PET-MAD, 2 runs (52 to 60 atoms): 54 to 61 s each on 16 vCPUs (AMD EPYC).", "r²SCAN+rVV10 relaxation in our DFT code, 2 runs (52 to 60 atoms): 453 to 813 s each on 16 vCPUs (AMD EPYC).", "r²SCAN+rVV10 single point in our DFT code, 2 runs (52 to 60 atoms): 178 to 205 s each on 16 vCPUs (AMD EPYC, Intel Xeon).", "r²SCAN+rVV10 single points on the whole and its two parts in our DFT code, 2 runs (52 to 60 atoms): 134 to 228 s each on 16 vCPUs (AMD EPYC, Intel Xeon)."]}